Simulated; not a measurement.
{"formula": "SrLa5Bi6", "space_group": "C2/m", "property": "electric field gradients and quadrupole couplings", "method": {"name": "r²SCAN+rVV10", "program": "dft", "known_error": "In our tests on 74 crystals, 83 quadrupole couplings of various elements lay typically 10% from the measured ones, and within 25% four times in five, though small ones can be far off."}, "notes": ["Spin–orbit coupling is left out, which can move the gradients at and beside Bi. In our tests it moved some heavy elements' by next to nothing, and Bi's in Bi₂Se₃ by over half."], "caution": "Some of these results are doubtful; see the notes after them.", "structure": {"cell": {"a": 8.144, "b": 14.103, "c": 8.145, "beta": 109.47}, "sites": [["Sr", "2a", 0, 0, 0], ["La", "2d", 0, 0.5, 0.5], ["La", "4g", 0, 0.3327, 0], ["La", "4h", 0, 0.1647, 0.5], ["Bi", "4i", 0.2555, 0, 0.7477], ["Bi", "8j", 0.2456, 0.3303, 0.7468]], "relaxed_in": "r²SCAN+rVV10", "starting_structure": "a calculated one from the Alexandria database"}, "values": {"sites": null}, "ground_state": {"method": "r²SCAN+rVV10", "program": "dft", "energy_above_hull_meV_per_atom": 32, "magnetic_order": "none"}, "notes_on_the_results": {"notes": ["The gradients are for atoms at rest. Vzz is the tensor's principal value of largest size, in 10²¹ V/m², and η its asymmetry. C_Q is the size of eQVzz/h, for ²⁰⁹Bi, which has spin 9/2 and Q = −422 mb (arXiv:2503.19488). A site's number counts its element's sites in the structure's order. None is given as a value, since a gradient at Bi didn't settle.", "The gradient at Bi1 didn't settle, since its Vzz of about +2.02 changes by 0.81 on a coarser mesh of k-points.", "The gradient at Bi2 didn't settle, since its Vzz of about −1.75 changes by 0.86 on a coarser mesh of k-points.", "Vzz at other sites: Sr +0.07, La1 −2.49, La2 −0.34, La3 +1.36.", "At another element's site that isn't called unsure, a coarser mesh of k-points may change the gradient by up to a quarter, or by 0.04 × 10²¹ V/m² where it is small.", "The remaining notes are on the crystal's structure and ground state.", "Spin–orbit coupling takes the ground state's density of states at the Fermi level from 0.39 to 0.26 per eV per atom."]}, "run_times": {"this_property": ["r²SCAN+rVV10 single point with electric field gradients, 2 runs (12 atoms, 800 eV cutoff): 54 s (6×6×6 k-mesh) and 2.0 min (8×8×8 k-mesh) on 16 vCPUs (AMD EPYC)."]}}